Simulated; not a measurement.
{"formula": "Hg4BeSe5", "space_group": "I-4", "property": "self-trapping of a carrier as a small polaron", "of": {"carrier": "hole"}, "method": {"name": "r²SCAN+rVV10 supercell at one k-point, searched from several distortions in PBEsol, with the carrier's self-interaction avoided by taking its energy from an orbital of the distorted, neutral cell and its forces from a run with a twentieth of it", "program": "VASP 6.6.1, with our DFT code for the permittivities", "known_error": "In 34 cases in oxides and halides, of which only three were free holes, it agreed with measurement on whether a carrier traps itself."}, "notes": ["The values leave out spin–orbit coupling.", "The remaining notes are on the crystal's structure and ground state.", "With spin–orbit coupling a gap in r²SCAN+rVV10 is usually too narrow, so it needn't be nearer the real one than the gap without."], "caution": "Some of these results are doubtful; see the notes after them.", "structure": {"cell": {"a": 9.336, "c": 5.957}, "sites": [["Hg", "8g", 0.1011, 0.2874, 0.4983], ["Be", "2a", 0, 0, 0], ["Se", "2c", 0, 0.5, 0.25], ["Se", "8g", 0.0843, 0.8201, 0.789]], "relaxed_in": "r²SCAN+rVV10", "starting_structure": "a calculated one, made by putting other elements into a structure from the Materials Project or the Crystallography Open Database and relaxing it with the learned potential PET-OMat"}, "values": {"trapping_energy_eV": 0.0}, "ground_state": {"method": "r²SCAN+rVV10", "program": "our DFT code", "energy_above_hull_meV_per_atom": 35, "magnetic_order": "none"}, "notes_on_the_results": {"notes": ["The supercell has 50 atoms, and its images lie 11.1 Å apart. In that cell, at one mean-value k-point, away from Γ, VASP relaxed five starting distortions with PBEsol, in which none bound the hole, and then the likeliest of them with r²SCAN+rVV10. In r²SCAN+rVV10, at that k-point, the undistorted cell's highest filled orbital is 75% on Se and 23% on Hg, counting only what lies within spheres about the atoms.", "No self-trapped hole was found. From the likeliest starting structure it spread too far to count as localised in both functionals, even when the forces that it exerts on the atoms were artificially increased. So the trapping energy is given as 0. A large polaron, wider than the cell, isn't ruled out.", "A starting distortion around a single atom was calculated for Se and Hg, and for no other element. The valence-band top is mixed with Hg's 5d levels, which r²SCAN+rVV10 puts too high. That favours a free hole, so a hole that would trap itself may have been missed.", "The remaining notes are on the crystal's structure and ground state.", "In r²SCAN+rVV10, a gap as narrow as this crystal's is often half the real one, or less."]}, "run_times": {"this_property": ["Our DFT code, r²SCAN single point, 2 runs (10 atoms): 8 s (32 k-points) and 15 s (160 k-points) on 4 vCPUs (AMD EPYC).", "Our DFT code, r²SCAN single point with band energies (10 atoms, 96 k-points, bands at 91 k-points): 10 s on 16 vCPUs (AMD EPYC).", "Our DFT code, r²SCAN single point with band energies, 2 runs (10 atoms, 96 k-points, bands at 3 k-points): 10 s each on 4 vCPUs (AMD EPYC).", "Our DFT code, r²SCAN DFPT permittivity and Born charges with their ground state (10 atoms, 45 k-points): 12 min on 4 vCPUs (Intel Xeon 6975P-C).", "Our DFT code, r²SCAN DFPT Γ-point phonons with their ground state (10 atoms, 45 k-points): 93 min on 4 vCPUs (AMD EPYC)."]}}